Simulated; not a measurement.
{"formula": "Pb4Fe3O8Br", "space_group": "P4/mmm", "property": "orbital make-up of the electronic states", "method": {"name": "r²SCAN+U (U = 2.5 eV on Fe), with Löwdin's projections of the states", "program": "our DFT code", "known_error": "In our tests on eleven compounds of Cr to Ni, VASP's U, which acts on other orbitals than our DFT code's, gave the d states 1 to 9 points more of the valence edge, in one made the lowest empty state another band's, and moved the d states' centre up by up to 0.4 eV and the anion's p down by up to 0.6 in the five where those were compared, while another choice of orbitals often changes a share by 10 to 60% of itself."}, "notes": ["Our DFT code projects the states on free atoms' orbitals, made orthogonal by Löwdin's method, and our own script averages over energy, so counts and shares are approximate.", "A shell's centre is the mean energy of the middle 80% of its filled states, over all its element's atoms, and its marks are the means around their 10% and 90% points. Its count includes its share of the bonds, so a formally empty shell has one too.", "What a shell has below the lowest energy that is counted, as in the 2s bands of N, O and F, is left out, so its count can be short.", "Energies are from the valence-band top, and states are counted down to −12 eV, or −17 for Pb 6s. A shell may have gaps between its marks, so its centre is a mean and needn't be a level. Weight in a distant band can pull a mark far out, and the centre too.", "The U lowers the filled states of the shell that it acts on and raises the empty ones, so these figures depend on its size.", "The shares of the highest filled and the lowest empty state are means over any states that are degenerate with them. Those within 0.3 eV can differ, since a flatter band nearby can outweigh that state.", "The rest of the states lies in shells that aren't named, such as most elements' outer s, or in no orbital, as between the atoms. Most metals' empty p shells aren't projected on, so their neighbours' counts and shares take in part of that weight.", "These states are calculated without spin–orbit coupling, which would split Br 4p and Pb 6p.", "The remaining notes are on the crystal's structure and ground state.", "In our tests on oxides, the gap in r²SCAN with a U missed measured ones by 0.5 eV on average, and was about as often too wide as too narrow.", "With spin–orbit coupling a gap in r²SCAN+U is usually too narrow, so it needn't be nearer the real one than the gap without.", "r²SCAN+U can choose the wrong magnetic order, or give one to a crystal that really has none."], "caution": "The crystal's structure or ground state is in some doubt; see the notes after the results.", "structure": {"cell": {"a": 3.933, "c": 15.661}, "sites": [["Pb", "2g", 0, 0, 0.1131], ["Pb", "2g", 0, 0, 0.3704], ["Fe", "1c", 0.5, 0.5, 0], ["Fe", "2h", 0.5, 0.5, 0.2499], ["O", "2f", 0, 0.5, 0], ["O", "2h", 0.5, 0.5, 0.1311], ["O", "4i", 0, 0.5, 0.2811], ["Br", "1d", 0.5, 0.5, 0.5]], "relaxed_in": "r²SCAN+U (U = 2.5 eV on Fe)", "starting_structure": "a calculated one from the Materials Cloud three-dimensional crystals database, as copied in the data set Massive Atomic Diversity"}, "values": {"filled_shells": {"Pb 6s": {"electrons_per_atom": 1.9, "centre_eV": -6.18, "lower_mark_eV": -8.2, "upper_mark_eV": -1.1}, "Pb 6p": {"electrons_per_atom": 1.0, "centre_eV": -3.29, "lower_mark_eV": -5.7, "upper_mark_eV": -1.5}, "Fe 3d": {"electrons_per_atom": 5.7, "centre_eV": -5.78, "lower_mark_eV": -7.3, "upper_mark_eV": -1.9}, "O 2p": {"electrons_per_atom": 5.1, "centre_eV": -2.92, "lower_mark_eV": -6.2, "upper_mark_eV": -1.1}, "Br 4p": {"electrons_per_atom": 5.5, "centre_eV": -1.94, "lower_mark_eV": -3.6, "upper_mark_eV": -0.7}}, "shares_within_0.3_eV_of_the_valence_band_top_percent": {"O 2p": 40, "Br 4p": 31, "Pb 6s": 22, "Pb 6p": 4, "Fe 3d": 2, "the rest": 1}, "shares_within_0.3_eV_of_the_conduction_band_bottom_percent": {"Fe 3d": 84, "O 2p": 8, "Pb 6p": 5, "the rest": 3}, "shares_of_the_highest_filled_state_percent": {"O 2p": 40, "Br 4p": 31, "Pb 6s": 25, "Pb 6p": 3, "Fe 3d": 1, "the rest": 1}, "shares_of_the_lowest_empty_state_percent": {"Pb 6p": 40, "Fe 3d": 38, "O 2p": 3, "Br 4p": 1, "the rest": 18}}, "ground_state": {"method": "r²SCAN+U", "program": "our DFT code", "energy_above_hull_meV_per_atom": 22, "magnetic_order": "antiferromagnetic"}, "notes_on_the_results": {"notes": ["The remaining notes are on the crystal's structure and ground state.", "In rougher runs, whose k-points may differ, another magnetic order has nearly the lowest one's energy, and a gap in r²SCAN+U that is about 0.3 eV narrower.", "The ground state's band edges weren't searched for again with spin–orbit coupling, so its gap with that may be too wide."]}, "run_times": {"this_property": ["Our DFT code, r²SCAN+U single point with density of states (32 atoms, 5×5×5 k-mesh, 10×10×10 k-mesh for the density of states, spin-polarised): 3.1 min on 16 vCPUs (AMD EPYC)."]}}